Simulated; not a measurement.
{"formula": "La2Ni3", "space_group": "Immm", "property": "magnetic moments under pressure", "method": {"name": "r²SCAN, from cells of slightly less and more volume with the shape and atoms relaxed, at 0 K", "program": "dft", "known_error": "In our tests of r²SCAN on three strongly magnetic metals, the net moment's fall with pressure was within 12% of the measured one in two of them, but three times too small in YFe₂, and in 29 crystals whose d ln m/d ln V was 1 or more, another meta-GGA found no magnetic order in half, and typically differed by a factor of two in the rest."}, "caution": "Some of these results are doubtful; see the notes after them.", "structure": {"cell": {"a": 4.47, "b": 5.016, "c": 8.466}, "sites": [["La", "4i", 0, 0, 0.3114], ["Ni", "2b", 0, 0.5, 0.5], ["Ni", "4g", 0, 0.2351, 0]], "relaxed_in": "r²SCAN", "starting_structure": "a calculated one from the Alexandria database"}, "values": {"log_moment_slope_with_log_volume": null, "hydrostatic_bulk_modulus_GPa": null}, "ground_state": {"method": "r²SCAN", "program": "dft", "energy_above_hull_meV_per_atom": 2, "magnetic_order": "antiferromagnetic"}, "notes_on_the_results": {"notes": ["Under pressure the cell has a strain that costs next to nothing, so no slope is given.", "Its elastic constants didn't settle whether the structure is mechanically stable, and these results are for it with its symmetry kept.", "The remaining notes are on the crystal's structure and ground state.", "Only some starts reach its moments, and DFT often gives such a metal moments that the real one lacks, so this one's may not be real."]}, "run_times": {"this_property": ["r²SCAN relaxation in a fixed cell, 5 runs (10 atoms, 540 k-points, spin-polarised): from 67 s to 2.2 min (both of those: 3 steps) on 16 vCPUs (Intel Xeon), summing to 7.8 min."]}}